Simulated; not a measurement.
{"formula": "C7H6O2S5", "space_group": "P2_1", "property": "Bader charges", "method": {"name": "r²SCAN+rVV10, with Bader's analysis of the density", "program": "our DFT code", "known_error": "In our tests on over 100 crystals, our DFT code's and VASP's mean charges of an element differed by 0.01 e in the median, and by about 0.3 e at most, in perchlorates, where our DFT code's match a calculation with all the electrons."}, "notes": ["Sites are numbered by element in the order of the structure's list, and are given only where an element's atoms differ by 0.05 e or more.", "A Bader charge is not an oxidation state: in a salt it's usually smaller, and in an alloy it also counts how the atoms share the space.", "Our own script averages the atoms' charges, and gives any maximum of the density on a bond between two like atoms of a non-metal or metalloid to those atoms.", "The remaining notes are on the crystal's structure and ground state.", "In a crystal of molecules, the gap in r²SCAN+rVV10 was typically 35 to 45% narrower than by G₀W₀ in our tests."], "values": {"mean_charges_e": {"C": 0.08, "H": 0.08, "O": -1.1, "S": 0.24}, "charges_of_unlike_sites_e": {"C1": -0.69, "C2": -0.31, "C3": -0.29, "C4": 0.43, "C5": 0.43, "C6": 0.51, "C7": 0.44, "H1": 0.04, "H2": 0.06, "H3": 0.1, "H4": 0.11, "H5": 0.09, "H6": 0.07, "S1": 0.35, "S2": 0.36, "S3": 0.16, "S4": 0.12, "S5": 0.2}, "mean_basin_volumes_Å3": {"C": 8.6, "H": 6.1, "O": 13.0, "S": 25.5}}, "structure": {"cell": {"a": 9.526, "b": 5.466, "c": 9.632, "beta": 91.51}, "sites": [["C", "2a", 0.0026, 0, 0.261], ["C", "2a", 0.1771, 0.6365, 0.2282], ["C", "2a", 0.1914, 0.7014, 0.3639], ["C", "2a", 0.3787, 0.2118, 0.7702], ["C", "2a", 0.4101, 0.0321, 0.8853], ["C", "2a", 0.4245, 0.3346, 0.2556], ["C", "2a", 0.4543, 0.5259, 0.3671], ["H", "2a", 0.2938, 0.1447, 0.7008], ["H", "2a", 0.315, -0.0156, 0.9401], ["H", "2a", 0.3497, 0.3903, 0.8109], ["H", "2a", 0.4057, 0.1564, 0.3023], ["H", "2a", 0.4619, 0.9489, 0.5651], ["H", "2a", 0.4885, 0.1058, 0.9592], ["O", "2a", 0.4611, 0.8052, 0.83], ["O", "2a", 0.4972, 0.7501, 0.3099], ["S", "2a", 0.0561, 0.8073, 0.1298], ["S", "2a", 0.0906, 0.9482, 0.4173], ["S", "2a", 0.1181, 0.7134, 0.7636], ["S", "2a", 0.2638, 0.4024, 0.1438], ["S", "2a", 0.3105, 0.5683, 0.4825]], "relaxed_in": "r²SCAN+rVV10", "starting_structure": "a measured one from the Crystallography Open Database"}, "ground_state": {"method": "r²SCAN+rVV10", "program": "our DFT code", "energy_above_hull_meV_per_atom": 288, "magnetic_order": "none"}, "run_times": {"this_property": ["Our DFT code, r²SCAN+rVV10 single point with Bader charges (40 atoms, 80 k-points): 34 s on 16 vCPUs (AMD EPYC)."]}}